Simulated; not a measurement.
{"formula": "Cs4KLiGa2F12", "space_group": "R-3m", "property": "band gap", "method": {"name": "HSE06, without phonons or spin–orbit coupling, but for the values that name the coupling", "program": "dft"}, "values": {"band_gap_eV": 8.69, "gap_type": "direct", "valence_top_at": "Γ", "conduction_bottom_at": "Γ", "least_direct_gap_eV": 8.69, "band_gap_with_spin_orbit_eV": 8.69}, "structure": {"cell": {"a": 6.311, "c": 30.552}, "sites": [["Cs", "6c", 0, 0, 0.1331], ["Cs", "6c", 0, 0, 0.2862], ["K", "3a", 0, 0, 0], ["Li", "3b", 0, 0, 0.5], ["Ga", "6c", 0, 0, 0.416], ["F", "18h", 0.1369, 0.8631, 0.4556], ["F", "18h", 0.143, 0.857, 0.6181]], "relaxed_in": "r²SCAN", "starting_structure": "a calculated one from the Materials Project"}, "ground_state": {"method": "r²SCAN", "program": "dft", "energy_above_hull_meV_per_atom": 0, "band_gap_eV": 7.35, "magnetic_order": "none"}, "notes_on_the_results": {"notes": ["Spin–orbit coupling doesn't change the gap in r²SCAN on this structure, and so is taken not to change HSE06's."], "on_the_method": {"known_error": "In our tests on 19 halides to which it gave over 6 eV, HSE06 was 2 eV narrower than the measured gap on average."}}, "run_times": {"this_property": ["HSE06 single point with band energies (20 atoms, 25 k-points, bands at 3 k-points): 23 s on 16 vCPUs (AMD EPYC).", "r²SCAN+SOC single point with band energies (20 atoms, 32 k-points, with a search for the band edges over many further k-points): 14 s on 16 vCPUs (AMD EPYC).", "Together these used 9.9 vCPU-minutes.", "Of these, the runs added for a study of the band edges with spin–orbit coupling (methods run: r²SCAN+SOC) used 3.7 vCPU-minutes.", "A calculation may also rest on runs that weren't added for it."]}}